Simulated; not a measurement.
{"formula": "ZnGeP2", "space_group": "I-42d", "property": "phonon spectrum", "method": {"name": "harmonic phonons by finite displacements in r²SCAN", "program": "The DFT code for the forces and phonopy 4.13 for the interpolation, with our own scripts for the force constants and sums", "known_error": "In our tests of r²SCAN on insulators without moments, the highest optical frequency at Γ, without any longitudinal shift, was typically 1.3% from the measured one (91 crystals) and the entropy at 298 K 1.2% (62), with nine in ten within about 6 and 4%, but one soft polar mode was 30% too low."}, "notes": ["The force constants are from frozen waves at 4 distinct wavevectors, on a superlattice that is at least 10 Å across.", "The LO–TO splitting is from Born charges and ε∞ found by perturbation theory with r²SCAN.", "The optical frequencies at Γ are without the shift of the longitudinal modes.", "The sums over the modes are given whether or not the crystal survives to each temperature, and leave out anharmonicity and thermal expansion.", "An instability between the calculated wavevectors could be missed, as could a weak one to a uniform strain.", "The Debye temperature is that of a Debye spectrum with the same mean frequency, and can lie far from the usual one, which rests on the sound waves.", "The dispersion's lines are in the reciprocal axes of the conventional cell, and run from Γ up to the wave that doubles the primitive cell. A point with * is interpolated, which is least sure for the lowest branches, and can make a real mode imaginary. At ζ = 0 the longitudinal modes have their shift for that direction.", "Wavevectors q are in the reciprocal axes of the conventional cell.", "The remaining notes are on the crystal's structure and ground state.", "The gap in r²SCAN is typically 20 to 30% too narrow, by our tests."], "caution": "The crystal's structure or ground state is in some doubt; see the notes after the results.", "values": {"has_imaginary_modes": false, "highest_frequency_cm-1": 401, "optical_frequencies_at_gamma_cm-1": [102, 102, 124, 126, 146, 146, 204, 204, 245, 322, 326, 328, 328, 339, 362, 362, 363, 376, 376, 384, 394], "highest_longitudinal_frequency_at_gamma_cm-1": 401, "frequencies_at_zone_boundary_cm-1": {"q = (1/2, 1/2, 0)": [80, 80, 83, 83, 95, 95, 132, 132, 186, 186, 223, 223, 321, 321, 331, 331, 362, 362, 370, 370, 373, 373, 388, 388], "q = (0, 0, 1)": [89, 89, 91, 91, 106, 106, 108, 108, 166, 166, 230, 230, 323, 323, 338, 338, 364, 364, 368, 368, 376, 376, 386, 386], "q = (1/2, 0, 1/2)": [89, 92, 105, 107, 111, 122, 141, 142, 165, 168, 202, 206, 308, 321, 328, 339, 341, 350, 368, 369, 385, 388, 392, 393]}, "dispersion_cm-1": {"(ζ, 0, 0)": {"ζ = 0": [0, 0, 0, 102, 102, 124, 126, 146, 146, 204, 204, 245, 322, 326, 328, 331, 339, 362, 363, 367, 376, 384, 393, 394], "ζ = 1/4*": [53, 60, 81, 106, 107, 117, 126, 143, 145, 200, 200, 232, 314, 325, 332, 334, 338, 346, 368, 369, 385, 385, 392, 395], "ζ = 1/2*": [88, 96, 99, 102, 118, 129, 133, 140, 156, 185, 191, 211, 307, 323, 327, 340, 341, 351, 367, 369, 385, 389, 392, 393], "ζ = 3/4*": [93, 96, 100, 105, 107, 114, 115, 119, 169, 172, 211, 222, 315, 322, 334, 339, 352, 358, 367, 373, 379, 386, 386, 387], "ζ = 1": [89, 89, 91, 91, 106, 106, 108, 108, 166, 166, 230, 230, 323, 323, 338, 338, 364, 364, 368, 368, 376, 376, 386, 386]}, "(ζ, ζ, 0)": {"ζ = 0": [0, 0, 0, 102, 102, 124, 126, 146, 146, 204, 204, 245, 322, 326, 328, 331, 339, 362, 363, 367, 376, 384, 393, 394], "ζ = 1/8*": [35, 41, 62, 101, 108, 119, 124, 144, 145, 202, 204, 238, 318, 325, 332, 332, 340, 350, 367, 370, 381, 385, 388, 397], "ζ = 1/4*": [63, 79, 97, 101, 108, 118, 126, 130, 142, 202, 208, 226, 313, 323, 334, 334, 343, 347, 368, 370, 382, 384, 389, 396], "ζ = 3/8*": [82, 88, 88, 95, 101, 104, 114, 142, 158, 200, 217, 222, 314, 324, 332, 333, 351, 357, 368, 369, 377, 383, 388, 391], "ζ = 1/2": [80, 80, 83, 83, 95, 95, 132, 132, 186, 186, 223, 223, 321, 321, 331, 331, 362, 362, 370, 370, 373, 373, 388, 388]}, "(0, 0, ζ)": {"ζ = 0": [0, 0, 0, 102, 102, 124, 126, 146, 146, 204, 204, 245, 322, 326, 328, 328, 358, 362, 362, 363, 376, 376, 384, 401], "ζ = 1/4*": [25, 25, 44, 102, 102, 123, 123, 139, 139, 209, 209, 239, 323, 327, 327, 328, 357, 363, 363, 365, 376, 376, 384, 400], "ζ = 1/2*": [49, 49, 87, 102, 102, 116, 118, 127, 127, 220, 220, 222, 326, 326, 327, 333, 357, 365, 365, 368, 376, 376, 383, 397], "ζ = 3/4*": [72, 72, 98, 98, 108, 108, 114, 114, 131, 197, 227, 227, 324, 324, 333, 338, 358, 367, 367, 369, 376, 376, 382, 392], "ζ = 1": [89, 89, 91, 91, 106, 106, 108, 108, 166, 166, 230, 230, 323, 323, 338, 338, 364, 364, 368, 368, 376, 376, 386, 386]}}, "density_of_states": {"bin_width_cm-1": 20, "percent_of_modes": [0, 0, 1, 3, 10, 12, 8, 3, 2, 4, 8, 1, 0, 0, 0, 4, 13, 8, 11, 15]}, "mean_frequency_cm-1": 246, "mean_frequency_by_element_cm-1": {"Zn": 156, "Ge": 198, "P": 314}, "debye_temperature_of_the_mean_frequency_K": 471, "widest_gap_cm-1": 62, "branch_groups": [{"branches": 12, "range_cm-1": [0, 245], "kinetic_energy_percent": {"Zn": 44, "Ge": 38, "P": 18}}, {"branches": 12, "range_cm-1": [307, 401], "kinetic_energy_percent": {"P": 82, "Ge": 12}}], "zero_point_energy_meV_per_atom": 45.7, "vibrational_free_energy_meV_per_atom": {"50 K": 45, "100 K": 43, "200 K": 30, "298 K": 7, "600 K": -103, "1000 K": -306}, "vibrational_entropy_J_per_K_mol_atoms": {"50 K": 2.1, "100 K": 7.5, "200 K": 18.0, "298 K": 26.1, "600 K": 42.3, "1000 K": 54.8}, "isochoric_heat_capacity_J_per_K_mol_atoms": {"50 K": 4.8, "100 K": 11.1, "200 K": 18.9, "298 K": 21.8, "600 K": 24.1, "1000 K": 24.6}, "isochoric_specific_heat_at_298_K_J_per_g_K": 0.436, "mean_on_site_force_constant_N_per_m": {"Zn": 119, "Ge": 217, "P": 197}, "rms_displacement_along_one_axis_at_298_K_Å": {"Zn": 0.093, "Ge": 0.078, "P": 0.08}, "rms_displacement_along_one_axis_at_0_K_Å": {"Zn": 0.045, "Ge": 0.039, "P": 0.047}, "rms_displacement_by_axis_at_298_K_Å": {"Zn": {"c": 0.094, "perpendicular to c": 0.093}, "Ge": {"c": 0.077, "perpendicular to c": 0.079}, "P": {"c": 0.08, "perpendicular to c": 0.08}}}, "measured": ["The measured highest zone-centre phonon that isn't an LO mode is 399 cm⁻¹, by infrared or Raman spectroscopy (quoted by Tyuterev, arXiv:1910.02347, 2019).", "A measured frequency includes anharmonicity, which a harmonic one leaves out, and a mode that the measurement doesn't see can lie higher.", "Measured: Debye temperature 420 K (chalcopyrite).", "Measured: Debye temperature 428 K (low-temperature limit, T to 0 K).", "Measured: heat capacity 78.4 J/(mol K) (single crystal).", "Measured: heat capacity 78.4 J/(mol K), or 19.6 J/(K·mol of atoms) (single crystal).", "Measured: highest zone-centre phonon 399 cm⁻¹ (optical phonon spectroscopy).", "Measured: standard entropy 121.4 J/(mol K), or 30.35 J/(K·mol of atoms)."], "structure": {"cell": {"a": 5.446, "c": 10.73}, "sites": [["Zn", "4a", 0, 0, 0], ["Ge", "4b", 0, 0, 0.5], ["P", "8d", 0.2542, 0.25, 0.125]], "relaxed_in": "r²SCAN", "starting_structure": "a measured one from the Crystallography Open Database"}, "ground_state": {"method": "r²SCAN", "program": "dft", "energy_above_hull_meV_per_atom": 0, "magnetic_order": "none"}, "notes_on_the_results": {"notes": ["The zone's boundary is listed only where a wave doubles the cell. The softest mode there has 52% of its kinetic energy on Zn, 25% on P and 24% on Ge. Zn moves furthest.", "The remaining notes are on the crystal's structure and ground state.", "Learned potentials relaxed some other structures of this formula and put them higher, and DFT didn't calculate them, so one may still be lower."]}, "run_times": {"this_property": ["r²SCAN single point, 9 runs (8 atoms, 128 k-points): 13 to 18 s each on 4 vCPUs (AMD EPYC), summing to 2.4 min.", "r²SCAN single point, 23 runs (16 atoms, 64 k-points): 10 to 15 s each on 16 vCPUs (AMD EPYC), summing to 4.9 min.", "r²SCAN DFPT permittivity and Born charges with their ground state (8 atoms, 5×5×5 k-mesh, 7×7×7 k-mesh for the density and further k-points of its own for the field's response): 72 s on 4 vCPUs (Intel Xeon 6975P-C).", "phonopy, phonon spectrum and thermal properties from given force constants (8 atoms): 3 s on 4 vCPUs (AMD EPYC).", "phonopy, phonon density of states from given force constants (8 atoms): 2 s on 4 vCPUs (AMD EPYC).", "phonopy, phonon dispersion from given force constants (8 atoms): 2 s on 4 vCPUs (AMD EPYC).", "Together these used 93 vCPU-minutes."]}}